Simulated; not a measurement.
{"property": "capture of carriers at a defect's level", "host": "tetragonal SrTiO₃", "formula": "SrTiO3", "space_group": "I4/mcm", "defect": "Os on a site of Ti", "symbol": "Os_Ti", "level": "(+1/0)", "series": ["Capture at the levels of Os_Ti in tetragonal SrTiO₃", "Capture at the (+1/0) level of Os_Ti in tetragonal SrTiO₃, alone and with a neighbouring defect", "Capture at the (+1/0) level of defects on a site of Ti in tetragonal SrTiO₃", "Capture at the (+1/0) level of Os on a cation's site, in several hosts"], "method": "Every value is calculated by DFT, and not measured, in our plane-wave PAW DFT code. Each is under its method's name: the screened hybrid HSE06; DD-r²SCAN, which is r²SCAN with a share of 1/ε∞ = 0.177 of unscreened exact exchange; the middle-range hybrid HISS; or plain r²SCAN, whose gap is too narrow. The cell has 130 sites, on r²SCAN's lattice, with one mean-value k-point and smooth cutoffs centred on 510 eV (HSE06 and HISS) and 540 eV (DD-r²SCAN and r²SCAN). Each charge's start came from a search of many sites, shapes and spins in r²SCAN and HSE06. HSE06 relaxed those starts. To find two states that a downhill path joins, one charge's structure is then given the other charge and relaxed. Each method relaxed both states at those spins, and followed each along the line through the minima, with closed shells kept unpolarised. Lower electronic states were searched for at both minima's structures, and not at the other points. The points take a looser SCF tolerance than the default, which moved a test's energy by under 0.2 meV. Where the carrier leaves its orbital on the defect, the difference of the two curves is extended as a straight line. Levels have Kumagai and Oba's correction (Phys. Rev. B 89, 195205), and count from that method's own band edges. The ions beyond the cell are added, as a second vibration that a point charge displaces, to the relaxation energies, Huang–Rhys factors, light, barriers and cross-sections. Cross-sections follow Alkauskas, Yan and Van de Walle (Phys. Rev. B 90, 075202), on each method's anharmonic curves. All take HSE06's electron–phonon coupling with the bands within 26 meV of the edge, uncorrected for the cell's charge, and a point charge's Sommerfeld factor at HSE06's harmonic mean mass. That analysis is by our own code. There is no spin–orbit coupling, dispersion term, vibrational entropy or narrowing of the gap by vibrations.", "lab_check": {"result": "This kind missed most of the marks that were set before it was compared with measurements. Only its levels passed. The figures are HSE06's, mostly for Si, Ge and GaN, and no gate oxide or silicon nitride was checked.", "levels": "Passed in HSE06 and DD-r²SCAN, and missed in the other two. 55 of 57 were found, and missed by 0.13 eV on average (10% of the gap), and by up to 0.67. DD-r²SCAN's missed by 0.13, HISS's by 0.18 and r²SCAN's by 0.28. Differences within a host missed by 0.14 eV, which is 90% of their mean size, though those over 0.2 eV had the right sign in 93% of pairs. The only three in oxides (Ga₂O₃ and ZnO) were all about 0.4 eV too shallow (34 to 71% of their depth). HSE06's gaps of GaN and AlN are 8% too narrow, and the other hybrids' 5 to 16% too wide. Oxides' gaps may be further off.", "relaxation_energies": "Missed. 20 were too large by 0.17 eV on average (53% of the measured mean), as an offset and not a factor, and the other hybrids' were larger still. In GaN about 0.07 eV of that comes from how the measured ones are defined. Changes within a host were good to 28%, and those over 0.1 eV had the right sign in 96% of pairs. Ten phonon energies were 37% too low, largely as they leave out the ions beyond the cell.", "light": "Missed. All 16 energies were too low, by 0.45 eV on average (17%; DD-r²SCAN's missed by 12% and HISS's by 11%) and by up to 1.3 in ZnO, though changes over 0.2 eV within a host all had the right sign. Ten widths in GaN were within 11% on average, but their order was unreliable.", "cross_sections": "Missed badly. 30 of 44 got a value. The 16 that release under three times their relaxation energy were off by a median factor of 10, and by up to 10⁵. The other 14 were off by a median factor of about 6,000, and by up to 10¹⁰ or more, nearly all too low, as were all 7 at attractive centres.", "barriers": "Missed. The cross-sections' own had a value for only 11, which missed by 0.02 eV on average, or as much as their size. Of the 16 classical barriers on the curves, 8 were under 0.1 eV, and the rest were 0.12 to 2.3 eV. So a high barrier or a small cross-section here doesn't show that the real capture is slow."}, "known_error": "A random sample, of 69 levels of 25 defects, was repeated in HSE06 in a cell about twice as large, at one k-point. In gaps over 2 eV the levels moved by 0.3% of the gap on average, the relaxation energies by 1.5% of their mean and the barriers by 5% of theirs. In narrower gaps those were 1.3%, 7% and 27%, the last mostly in a few cases. Cross-sections typically moved under twofold, but at worst by over 10⁵ (in Ge). By the later, fuller set of those repeats, about one in nine distances between the minima, and one in seven Huang–Rhys factors, moved by 10% or more. Searching 26 crossings in all coordinates changed their barriers by about 20% of their mean, and lowered 5 by over 0.1 eV. In a small cell, VASP's HSE06 repeated 172 sums of the two relaxation energies to 0.3% of their mean in the wider gaps, and to 0.5% in the narrower. In one more it ended in another electronic state, and was 55% higher. A barrier that rests on an extended curve is rough. Searching 47 defects again, with three times the random moves, found a state that was over 0.1 eV lower at 5 of their 154 stable charges (3%), all in oxides.", "definitions": "Q is the mass-weighted distance along the straight line from the higher charge's minimum (x = 0) to the lower's (x = 1). A charge's relaxation energy is its energy at the other's structure above its own minimum. Its phonon energy is from the cell's curvature along Q about that minimum, and its Huang–Rhys factor counts the phonons in its relaxation. A barrier on the curves is the least classical energy at which the two states meet, with the carrier at its band's edge. Tunnelling or a crossing off the line can make a real activation energy far lower, and a repulsive centre's field adds to it. Marcus's is (released − λ)²/4λ, for the mean relaxation energy λ, where the two are within twofold. A capture is inverted if it releases more than the final charge's relaxation energy. Light's energies are vertical ones, between the level and that band's edge. They're given where they lie in the gap and both charges keep the carrier on the defect, and don't show that it glows. A width is at half height, for a Gaussian. It takes one vibration along the line for all those in the cell, and so is narrower than they would give wherever soft and stiff ones both take part. A cross-section is for direct capture by many phonons alone, into one final structure, and is the coefficient over √(3kT/m), with the density-of-states mass. It leaves out capture through excited or hydrogen-like states, other vibrations, Auger capture and light, so a real one can be far larger. The carrier is taken to be in its band, though many oxides trap holes by themselves. A host's atom between the sites, with an empty site beside it, has sometimes just swung aside by about 1 Å, with its bonds whole. A small v is a vacancy.", "notes_with_values_in_HSE06_unless_they_name_another_method": ["This host has a very soft polar vibration, so its values depend more than most on the cell and the lattice.", "Some of these results are doubtful; see the notes after them."], "band_gap_eV": {"HSE06": 3.35, "DD-r²SCAN": 3.75, "HISS": 4.06, "r²SCAN": 2.3}, "level_above_valence_band_eV": {"HSE06": 2.6, "DD-r²SCAN": 2.83, "HISS": 3.02, "r²SCAN": 1.93}, "distance_between_the_minima_u½Å": {"HSE06": 1.47, "DD-r²SCAN": 1.52, "HISS": 1.43, "r²SCAN": 1.84}, "longest_move_of_an_atom_Å": {"HSE06": 0.08, "DD-r²SCAN": 0.08, "HISS": 0.08, "r²SCAN": 0.08}, "part_of_each_relaxation_energy_from_ions_beyond_the_cell_eV": 0.31, "states": [{"charge": 1, "net_spin_μB": 3, "structure_in_HSE06": "One Os lies on a 6-fold site of Ti, with 6 O at 1.93 to 1.96 Å.", "relaxation_energy_eV": {"HSE06": 0.85, "DD-r²SCAN": 0.86, "HISS": 0.97, "r²SCAN": 0.67}, "phonon_energy_meV": {"HSE06": 45, "DD-r²SCAN": 44, "HISS": 52, "r²SCAN": 30}, "Huang_Rhys_factor": {"HSE06": 15.0, "DD-r²SCAN": 16.0, "HISS": 16.0, "r²SCAN": 15.0}}, {"charge": 0, "net_spin_μB": 2, "structure_in_HSE06": "One Os lies on a 6-fold site of Ti, with 6 O at 1.93 to 2.01 Å.", "relaxation_energy_eV": {"HSE06": 0.81, "DD-r²SCAN": 0.81, "HISS": 0.96, "r²SCAN": 0.59}, "phonon_energy_meV": {"HSE06": 47, "DD-r²SCAN": 45, "HISS": 53, "r²SCAN": 29}, "Huang_Rhys_factor": {"HSE06": 14.0, "DD-r²SCAN": 14.0, "HISS": 15.0, "r²SCAN": 13.0}}], "electron_capture": {"reaction": "Os_Ti(+1) + e⁻ → Os_Ti(0)", "centre": "attractive", "energy_released_eV": {"HSE06": 0.76, "DD-r²SCAN": 0.92, "HISS": 1.04, "r²SCAN": 0.37}, "barrier_rests_on_an_extended_curve_in": "HSE06, DD-r²SCAN and HISS", "barrier_on_the_curves_eV": {"HSE06": 0.0, "DD-r²SCAN": 0.0, "HISS": 0.0, "r²SCAN": 0.03}, "Marcus's_barrier_eV": {"HSE06": 0.0, "DD-r²SCAN": 0.0, "HISS": 0.0, "r²SCAN": 0.03}, "emitted_light_eV": {"DD-r²SCAN": 0.11, "HISS": 0.08}, "absorbed_light_that_frees_the_carrier_eV": {"HSE06": 1.61, "DD-r²SCAN": 1.78, "HISS": 2.0, "r²SCAN": 1.04}, "direct_multiphonon_cross_section_at_300_K_cm²": {"HSE06": 1.4e-14, "DD-r²SCAN": 1.6e-14, "HISS": 1.4e-14, "r²SCAN": 1.5e-14}, "its_range_among_the_hybrids_in_decades": 0.1, "in_HSE06": {"coupling_eV_per_u½Å": 0.053, "coupling_taken_at": "Os_Ti(0)", "Sommerfeld_factor_at_300_K": 1.2, "coefficient_at_300_K_cm³_per_s": 1.7e-07, "cross_section_cm²": {"150 K": 2.4e-14, "450 K": 1e-14}, "its_activation_energy_near_300_K_eV": -0.02}}, "hole_capture": {"reaction": "Os_Ti(0) + h⁺ → Os_Ti(+1)", "centre": "neutral", "energy_released_eV": {"HSE06": 2.6, "DD-r²SCAN": 2.83, "HISS": 3.02, "r²SCAN": 1.93}, "Marcus's_barrier_eV": {"HSE06": 0.93, "DD-r²SCAN": 1.2, "HISS": 1.1, "r²SCAN": 0.67}, "emitted_light_eV": {"HSE06": 1.74, "DD-r²SCAN": 1.97, "HISS": 2.05, "r²SCAN": 1.27}, "its_width_at_0_K_eV": {"HSE06": 0.54, "DD-r²SCAN": 0.54, "HISS": 0.59, "r²SCAN": 0.47}, "absorbed_light_that_frees_the_carrier_eV": {"DD-r²SCAN": 3.64, "HISS": 3.98}, "doubts_on_the_cross_section": "In HSE06 the capture releases over three times its relaxation energy, where one vibration gives far too little, and other routes usually take over.", "direct_multiphonon_cross_section_at_300_K_cm²": {"HSE06": 7e-23, "DD-r²SCAN": 2e-24, "HISS": 3e-24, "r²SCAN": 1.2e-20}, "its_range_among_the_hybrids_in_decades": 1.5, "in_HSE06": {"coupling_eV_per_u½Å": 0.016, "coupling_taken_at": "Os_Ti(0)", "Sommerfeld_factor_at_300_K": 1.0, "coefficient_at_300_K_cm³_per_s": 4.6e-16, "cross_section_cm²": {"150 K": 2.2e-23, "450 K": 3.9e-22}, "its_activation_energy_near_300_K_eV": 0.09}}, "agreement_between_methods": {"the_level_lies": {"in the gap's upper half": "HSE06, DD-r²SCAN, HISS and r²SCAN"}, "the_lower_barrier_on_the_curves_is": {"the electron's": "HSE06, DD-r²SCAN, HISS and r²SCAN"}, "the_electron's_capture_is": {"not inverted": "HSE06 and r²SCAN", "inverted": "DD-r²SCAN and HISS"}, "the_hole's_capture_is": {"inverted": "HSE06, DD-r²SCAN, HISS and r²SCAN"}, "range_of_λ_among_the_hybrids_as_percent_of_its_mean": 15}, "atoms_in_HSE06": {"orbital_that_takes_the_carrier": "By Löwdin's projections at x = 0.5 and one k-point, which can make like atoms differ, it has 57% on Os1 (mostly d), 6% on O1 (mostly p) and 6% on O2 (mostly p), and 2% on the half of the atoms that is furthest from the defect.", "bonds_and_near_distances_that_change_most_Å_from_+1_to_0": ["Ti4–O1 2.062 → 1.927", "Ti3–O2 2.044 → 1.919", "O6–Ti2 1.984 → 1.882", "Ti1–O5 1.983 → 1.886", "Ti4–O7 1.856 → 1.937", "Ti2–O8 1.930 → 2.007"], "columns": "atom | place at x = 0, in Å from the defect's middle | move to x = 1, in Å | moments at x = 0 and 1, in μB | Bader charges likewise", "nearest_atoms": ["Os1 | 0.00 0.00 0.00 | 0.00 0.00 -0.01 | 1.92 1.36 | 2.42 2.11", "O1 | 0.00 0.08 -1.93 | -0.01 0.00 -0.08 | 0.15 0.05 | -1.27 -1.29", "O2 | 1.41 1.31 0.08 | 0.06 0.04 -0.04 | 0.15 0.04 | -1.27 -1.29", "O3 | 1.30 -1.43 -0.04 | -0.01 0.00 -0.01 | 0.15 0.16 | -1.27 -1.28", "O4 | -1.33 1.42 0.07 | 0.02 0.01 -0.01 | 0.13 0.14 | -1.28 -1.28", "O5 | -1.44 -1.31 -0.05 | -0.04 -0.02 0.00 | 0.12 0.04 | -1.28 -1.28", "O6 | -0.02 -0.08 1.96 | 0.03 0.02 0.04 | 0.12 0.04 | -1.28 -1.28", "Sr1 | -2.75 0.00 1.94 | 0.00 0.01 0.00 | 0.01 0.01 | 1.64 1.64", "Sr2 | 0.03 2.79 1.93 | 0.00 0.00 0.00 | 0.01 0.01 | 1.64 1.64", "Sr3 | 0.04 -2.79 1.94 | 0.00 0.01 -0.01 | 0.01 0.01 | 1.64 1.64", "Sr4 | -2.74 0.01 -2.01 | 0.01 0.00 0.00 | 0.01 0.01 | 1.64 1.64", "Sr5 | 2.81 0.00 1.94 | -0.01 0.01 -0.01 | 0.01 0.01 | 1.64 1.64", "Sr6 | 0.04 -2.77 -2.00 | 0.00 0.01 0.00 | 0.01 0.01 | 1.64 1.64", "Sr7 | 0.03 2.78 -2.00 | 0.00 -0.01 0.01 | 0.01 0.01 | 1.65 1.64", "Ti1 | -2.74 -2.81 -0.06 | 0.03 0.04 0.01 | 0.01 0.00 | 2.41 2.40", "Ti2 | 0.05 -0.01 3.94 | 0.01 0.01 -0.06 | 0.01 0.00 | 2.41 2.40", "Ti3 | 2.81 2.80 -0.06 | -0.04 -0.04 0.01 | 0.01 0.00 | 2.40 2.40", "Ti4 | 0.06 0.01 -3.99 | -0.01 -0.01 0.06 | 0.01 0.00 | 2.40 2.40", "O7 | -0.03 -0.07 -5.84 | 0.01 0.01 -0.02 | 0.00 0.00 | -1.33 -1.36", "O8 | -0.01 0.07 5.86 | -0.01 -0.01 0.02 | 0.00 0.00 | -1.34 -1.34"]}, "curves_in_HSE06": {"columns": "x | Q in u½Å | the cell's energy in eV above its own minimum, of Os_Ti(+1) | of Os_Ti(0). Brackets mark a point that the curve leaves out, as one charge's electrons are changing their state there or before it, and a dash one that wasn't obtained.", "points": ["-2.14 | -3.15 | 2.617 | –", "-1.60 | -2.35 | 1.413 | –", "-1.06 | -1.56 | 0.607 | –", "-0.51 | -0.76 | 0.141 | (0.973)", "0.00 | 0.00 | 0.000 | (0.502)", "0.25 | 0.37 | 0.033 | 0.294", "0.50 | 0.74 | 0.133 | 0.134", "0.75 | 1.10 | 0.301 | 0.034", "1.00 | 1.47 | 0.540 | 0.000", "1.51 | 2.22 | 1.259 | 0.154", "1.99 | 2.93 | 2.270 | 0.624", "2.45 | 3.61 | 3.585 | 1.429", "2.90 | 4.28 | 5.276 | 2.635"]}, "host_crystal": {"primitive_cell_Å": ["-5.5178 0.0000 0.0000", "0.0000 -5.5178 0.0000", "2.7589 2.7589 3.9129"], "supercell_matrix": [[-2, 1, 0], [-1, -1, 1], [2, 1, 3]], "nearest_image_Å": 12.3, "means_over_directions_in_r²SCAN": {"optical_permittivity": 5.65, "static_permittivity": 335.0, "mean_longitudinal_optical_phonon_meV": 91}, "masses_of_one_band_and_valley_in_HSE06": {"electron": {"density_of_states": 1.0, "harmonic_mean": 0.59}, "hole": {"density_of_states": 3.2, "harmonic_mean": 1.2}}}, "notes_on_the_results": {"notes_with_values_in_HSE06_unless_they_name_another_method": ["In HSE06 and DD-r²SCAN the carrier changes its orbital on the defect between the minima. The curves keep to one orbital, so barriers beyond that change are less sure.", "In the search for starts, HSE06's perfect cell of this host gained energy by distorting, and a defect's two charges may take unequal parts of that gain."]}, "run_times": ["HSE06 relaxation and search for lower electronic states in our DFT code, 3 runs (130 atoms): 24 to 39 s each on one H100.", "HSE06 in our DFT code: both charges' relaxations, the points of both curves, and the searches for lower electronic states (130 atoms): 249 s on one H100.", "HSE06 relaxation of the perfect supercell, and band edges in the primitive cell, in our DFT code (130 atoms): 22 s on one H100.", "HSE06 electron–phonon couplings with the band edges in our DFT code (130 atoms): 166 s on one H100.", "DD-r²SCAN in our DFT code: both charges' relaxations, the points of both curves, and the searches for lower electronic states (130 atoms): 327 s on one H100.", "DD-r²SCAN relaxation of the perfect supercell, and band edges in the primitive cell, in our DFT code (130 atoms): 32 s on one H100.", "HISS in our DFT code: both charges' relaxations, the points of both curves, and the searches for lower electronic states (130 atoms): 330 s on one H100.", "HISS relaxation of the perfect supercell, and band edges in the primitive cell, in our DFT code (130 atoms): 38 s on one H100.", "r²SCAN in our DFT code: both charges' relaxations, the points of both curves, and the searches for lower electronic states (130 atoms): 1,163 s on 32 vCPUs (AMD EPYC 9755).", "r²SCAN relaxation of the perfect supercell, and band edges in the primitive cell, in our DFT code (130 atoms): 18 s on 32 vCPUs (Intel Xeon)."]}